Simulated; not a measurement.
{"formula": "LaZn4Ga3", "space_group": "P4/mmm", "property": "relaxed structure and formation energy", "method": {"name": "r²SCAN", "program": "dft", "known_error": "On alloys and other crystals with few anions or none in our tests, it missed measured formation enthalpies by 0.05 eV per atom and volumes by 1.5% on average. Its competing phases and elements may have used any of our builds. Put on one zero, their energies agreed within 0.13 meV per atom in nine of ten, but about one magnetic run in fifty ended in another state."}, "notes": ["A learned potential took the relaxation's first steps, and DFT finished it. No distortion of lower symmetry was looked for, except any that an order of spins or orbitals brings, so the crystal may be unstable against one.", "The hull is built from a list of measured and predicted phases of these elements, in the same method. Most of those were relaxed by a learned potential and then loosely by DFT, which in a few left the potential's cell as it was.", "The states at the Fermi level are averaged over about 0.1 eV.", "A label such as Ga1 counts that element's sites, in the structure's order.", "The formation energy is relative to double hcp La, hcp Zn and α-Ga.", "Our list of phases has no other structure of this formula, so none was compared."], "structure": {"cell": {"a": 4.31, "c": 7.975}, "sites": [["La", "1a", 0, 0, 0], ["Zn", "4i", 0, 0.5, 0.3257], ["Ga", "1b", 0, 0, 0.5], ["Ga", "2h", 0.5, 0.5, 0.1538]], "relaxed_in": "r²SCAN", "before_relaxation": {"source": "a calculated one from the Alexandria database", "space_group": "P4/mmm", "cell": {"a": 4.351, "c": 8.084}, "sites": [["La", "1a", 0, 0, 0], ["Zn", "4i", 0, 0.5, 0.3225], ["Ga", "1b", 0, 0, 0.5], ["Ga", "2h", 0.5, 0.5, 0.1526]]}}, "values": {"formation_energy_eV_per_atom": -0.372, "energy_above_hull_meV_per_atom": 14, "cohesive_energy_eV_per_atom": 2.66, "band_gap_eV": 0.0, "states_at_fermi_level_per_eV_per_atom": 0.24, "unenhanced_sommerfeld_coefficient_mJ_per_K2_per_mol_of_atoms": 0.56, "density_g_per_cm3": 6.83, "volume_Å3_per_atom": 18.51, "magnetic_order": "none", "dimensions_of_bonding": 3, "is_polar": false, "nearest_neighbours_Å": {"Ga–Ga": 2.45, "Zn–Ga": 2.55, "La–Ga": 3.28}, "neighbours": {"La": "8 Ga at 3.28 Å and 8 Zn at 3.37 Å", "Zn": "4 Ga (2 at 2.55 and 2 at 2.56 Å), 5 Zn (1 at 2.78 and 4 at 3.05 Å) and 2 La at 3.37 Å", "Ga1": "8 Zn at 2.56 Å [cube]", "Ga2": "1 Ga at 2.45 Å, 4 Zn at 2.55 Å and 4 La at 3.28 Å"}, "lowest_mixture_of_other_formulas": [{"formula": "LaZn13", "space_group": "Fm-3c", "share_of_atoms": 0.477, "formation_energy_eV_per_atom": -0.249, "structure_is_from": "the Materials Project"}, {"formula": "LaZnGa3", "space_group": "I4mm", "share_of_atoms": 0.284, "formation_energy_eV_per_atom": -0.589, "structure_is_from": "Alexandria"}, {"formula": "LaGa6", "space_group": "C2/m", "share_of_atoms": 0.239, "formation_energy_eV_per_atom": -0.419, "structure_is_from": "our own calculations"}], "energy_above_that_mixture_meV_per_atom": 14}, "notes_on_the_results": {"notes": ["The relaxed crystal is itself among the listed phases, one from Alexandria.", "No lower state came from starting with parallel spins."]}, "run_times": {"relaxation_and_ground_state": ["The learned potential PET-MAD, first guess at the structure, which DFT may not use (8 atoms): 9 s on 4 vCPUs (AMD EPYC).", "r²SCAN single point (8 atoms, 64 k-points, spin-polarised): 12 s on 4 vCPUs (AMD EPYC).", "r²SCAN relaxation (8 atoms, 294 k-points, 5 steps): 14 s on 4 vCPUs (AMD EPYC).", "r²SCAN single point, 4 runs (8 atoms): from 8 s (192 k-points, light settings) to 15 s (576 k-points) on 4 vCPUs (AMD EPYC), summing to 45 s.", "r²SCAN single point with band energies (8 atoms, 294 k-points, bands at 160 k-points): 14 s on 4 vCPUs (AMD EPYC).", "Together these used 6.3 vCPU-minutes."]}}